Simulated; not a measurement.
{"film": "organosilicate glass (SiCOH) with two methyl groups to three Si", "guest": "Na", "method": "Plane-wave PAW DFT in our DFT code, at Γ, in fixed periodic cells with one added atom of the guest. Many starts were proposed by a learned potential, and r²SCAN found every structure here, with a cutoff of 330 eV, coarse grids and a held total spin. Energies are single points at those structures, with a free spin and the program's search for lower electronic states, in r²SCAN, r²SCAN+rVV10 and PBEsol at 570 eV, and in HSE06 and DD-PBE0 at 510 eV. (The cutoffs are smooth, and the program's warnings quote their upper ends, 10% higher.) Another method may prefer another site, spin or path than r²SCAN's. DD-PBE0 is PBE0 with 1/ε∞ of exact exchange, here 0.48. A full shell with a wide gap was tested for a magnetic state only in r²SCAN. There is no spin–orbit coupling, and no thermal or zero-point term. A cell's highest filled and lowest empty Kohn–Sham levels are given where they lie at the guest, shifted for its images, which can put them outside the gap.", "cells": "The film is modelled by 5 periodic cells, with no surface, which were chosen from 12 for a low energy and a wide gap. Each was built from chosen groups, with no dangling bond, by Wooten, Winer and Weaire's bond switching on our own rough springs, at a chosen 1.45 g/cm³, so its chemistry is assumed, and a deposited film has more defects. The learned potential PET-MAD-S 1.6 then relaxed each, with or without a brief anneal, and kept whichever of 50 or more local disturbances lowered it, and r²SCAN+rVV10 relaxed it to zero stress. This record uses 4 of them.", "check_against_measurements": "We found no measured energy of solution or charge level to check these against. Ten ions' bonds in silica, two silicate glasses and As₂Se₃ were a mean of 3.7% from those in X-ray absorption, and mostly too long, which missed our mark of 3%. The measured ions have compensating charges nearby, which these lack, and six are in a glass of another composition.", "known_errors": "Cells scatter by a median 0.14 eV, and in 10 trials another seed's first search moved the stablest energy by a mean of 0.15 eV (each about 6% of a typical one), and at worst by 0.65 eV. In cells four times as large, 9 energies at charge +1 moved by a mean of 0.02 eV (about 1%), 16 at +2 by 0.10 eV (2%), and 10 at higher charges by 0.25 eV (5%), and at worst by 0.53 eV. About a tenth of charged sites have a potential that is centred away from the guest, and can be further off. VASP's r²SCAN, at the same structures, differed from 21 energies of solution by a mean of 0.04 eV (1.5%). A search twice as hard found a site over 0.1 eV lower for 16 of 81 charges, and ended that much higher for 3. Real films have rarer and deeper sites, and other defects, than a few small cells do, and their density may differ.", "film_alone": {"atoms_in_a_cell": {"Si": 27, "C": 18, "O": 45, "H": 54}, "density_g_per_cm3": 1.6, "r²SCAN_permittivity_at_Γ_as_a_median_of_three_cells": {"static": 3.08, "optical": 2.09}, "gap_at_Γ_eV": {"r²SCAN": 6.3, "r²SCAN+rVV10": 6.16, "PBEsol": 5.66, "HSE06": 7.13, "DD-PBE0": 9.95}}, "definitions": "An energy of solution is that of moving one atom from its own crystal (bcc Na, relaxed in each semilocal method on a dense mesh), or from the vacuum, to the lowest site found in a cell. Any electrons go to or from the middle of that method's gap. A real contact sets another Fermi level, and each eV higher adds the charge × 1 eV, so a negative energy needn't mean that the metal dissolves. A charge is the whole cell's, and needn't be the guest's oxidation state. Its images are corrected by Kumagai and Oba's scheme. Charges from 0 to +1 were tried. A learned potential relaxed over 100 starts in a cell, in its voids and its bonds, and at each charge r²SCAN relaxed the lowest few and some others. The guest replaces no atom, so a slow reaction with the film could end lower. A charge has values only if r²SCAN leaves no loose electron, hole or spin in the film in at least half of the cells, though the film's own bonds may take up or give a pair of electrons. A level under 0 or over the gap lies in a band. Two of the film's atoms count as bonded up to 0.33 Å over their covalent radii's sum, unless both are Si, Ge, B or P and they share two or more N, O or C neighbours. A bond is listed as broken or made only if their distance also changes by over 0.5 Å, and a metal's contacts with metals, Si or Ge aren't listed.", "stablest_charge_at_mid-gap": {"r²SCAN": "+1", "r²SCAN+rVV10": "+1", "PBEsol": "+1", "HSE06": "+1", "DD-PBE0": "+1"}, "its_mean_energy_of_solution_eV": {"from_its_crystal": {"r²SCAN": -1.38, "r²SCAN+rVV10": -1.53, "PBEsol": -1.25}, "from_the_free_atom": {"r²SCAN": -2.46, "r²SCAN+rVV10": -2.66, "PBEsol": -2.4, "HSE06": -2.54, "DD-PBE0": -2.92}}, "references'_moments_μB": {"the_free_atom": 1.0}, "mean_charge_levels_over_the_valence_edge_eV": {"r²SCAN": {"+1/0": 5.49}, "r²SCAN+rVV10": {"+1/0": 5.4}, "PBEsol": {"+1/0": 5.01}, "HSE06": {"+1/0": 6.25}, "DD-PBE0": {"+1/0": 8.21}}, "methods_agree_on": {"the_stablest_charge": true, "the_sign_from_its_crystal": true, "the_sign_from_the_free_atom": true}, "by_charge": {"0": {"mean_from_its_crystal_eV": {"r²SCAN": 0.96, "r²SCAN+rVV10": 0.79, "PBEsol": 0.93}, "mean_from_the_free_atom_eV": {"r²SCAN": -0.12, "r²SCAN+rVV10": -0.34, "PBEsol": -0.23, "HSE06": 0.14, "DD-PBE0": 0.32}, "r²SCAN_lowest_sites": {"cell 1": {"from_its_crystal_eV": 1.0, "film's_bonds_changed": "none", "neighbours_Å": "O 2.40, O 2.53, O 2.72", "guest's_Bader_charge_e": 0.49, "cell's_moment_μB": 1.0, "guest's_Hirshfeld_moment_μB": 0.32, "atoms_within_3.6_Å_of_the_guest_xyz": "O -0.22 2.06 1.22; O 1.76 0.12 -1.82; O 2.59 -0.65 0.51; H -2.50 1.19 -0.79; H -1.28 2.30 -1.45; H 0.88 -2.69 -1.03; Si 2.68 -1.03 -1.08; C -2.15 2.23 -0.79; O 2.24 1.55 1.89; Si 0.83 2.05 2.48; Si -1.68 2.74 0.92; H -0.32 -1.84 -2.93; H -2.93 -1.86 -0.23; H 0.06 -0.04 3.53; C 1.94 -2.68 -1.31"}, "cell 2": {"from_its_crystal_eV": 0.94, "film's_bonds_changed": "none", "neighbours_Å": "O 2.61, O 2.61", "guest's_Bader_charge_e": 0.47, "cell's_moment_μB": 1.0, "guest's_Hirshfeld_moment_μB": 0.39, "atoms_within_3.6_Å_of_the_guest_xyz": "O -1.97 1.70 -0.23; O 0.60 -0.09 2.54; O -0.60 2.08 1.97; Si -0.53 0.94 3.12; H 1.68 2.86 0.47; Si -1.80 2.68 1.06; H -1.56 -2.07 -2.26; O 1.85 -2.27 1.95"}, "cell 3": {"from_its_crystal_eV": 0.93, "film's_bonds_changed": "none", "neighbours_Å": "O 2.49", "guest's_Bader_charge_e": 0.38, "cell's_moment_μB": 1.0, "guest's_Hirshfeld_moment_μB": 0.44, "atoms_within_3.6_Å_of_the_guest_xyz": "O -0.02 2.45 -0.44; H 1.79 1.74 1.82; O -0.88 1.36 -2.65; O -0.98 -1.23 -2.72; H 3.32 -0.20 -0.07; H -2.94 -1.28 0.91; Si -0.92 2.71 -1.77; H 0.29 2.19 2.64; C 1.16 2.58 2.12; H 1.84 -2.20 -2.09; H 0.75 -3.28 -1.23"}, "cell 4": {"from_its_crystal_eV": 0.97, "film's_bonds_changed": "none", "neighbours_Å": "O 2.44, O 2.49, O 2.70", "guest's_Bader_charge_e": 0.82, "cell's_moment_μB": 1.0, "guest's_Hirshfeld_moment_μB": 0.13, "atoms_within_3.6_Å_of_the_guest_xyz": "O 0.38 -0.75 -2.29; O -1.32 2.07 0.42; O 1.70 1.04 1.82; O 0.68 2.74 -1.01; O -1.25 -2.47 -1.23; H -2.93 -0.51 0.92; H 2.76 -1.61 0.61; Si -0.24 3.28 0.19; Si -0.54 -2.08 -2.64; O -1.00 -3.16 1.26; C -3.52 0.28 0.45; H -3.50 0.12 -0.63; Si -2.88 1.94 0.92; Si 1.66 -0.19 -3.18"}}}, "+1": {"mean_from_its_crystal_eV": {"r²SCAN": -1.38, "r²SCAN+rVV10": -1.53, "PBEsol": -1.25}, "mean_from_the_free_atom_eV": {"r²SCAN": -2.46, "r²SCAN+rVV10": -2.66, "PBEsol": -2.4, "HSE06": -2.54, "DD-PBE0": -2.92}, "r²SCAN_lowest_sites": {"cell 1": {"from_its_crystal_eV": -1.38, "charge_correction_in_that_eV": 0.53, "film's_bonds_changed": "none", "neighbours_Å": "H 2.32, O 2.33, O 2.34, H 2.43, O 2.43, O 2.47", "guest's_Bader_charge_e": 0.9, "cell's_moment_μB": 0, "atoms_within_3.6_Å_of_the_guest_xyz": "H -0.35 2.19 0.68; O -0.42 -1.00 2.07; O -1.37 0.27 -1.88; H 1.30 2.05 -0.05; O 1.81 -1.33 0.93; O -0.52 -2.04 -1.29; C 0.70 2.49 0.76; Si 0.72 -2.14 1.85; H 1.10 2.14 1.72; Si -0.95 -1.16 -2.59; O -2.85 -0.48 1.31; Si -1.89 -0.53 2.62; O 0.09 -3.32 0.92; Si -1.75 1.73 -2.49; H 3.40 0.78 -0.66; Si -0.02 -3.50 -0.70"}, "cell 2": {"from_its_crystal_eV": -1.42, "charge_correction_in_that_eV": 0.51, "film's_bonds_changed": "none", "neighbours_Å": "O 2.32, O 2.34, O 2.42, O 2.44, O 2.46, O 2.56, O 2.61", "guest's_Bader_charge_e": 0.89, "cell's_moment_μB": 0, "atoms_within_3.6_Å_of_the_guest_xyz": "O 1.38 1.03 -1.56; O -2.10 0.97 -0.33; O -0.49 1.89 1.44; O -0.37 -0.61 -2.34; O -0.93 -1.10 1.99; O 0.79 -2.36 0.58; O 2.44 0.56 0.72; Si 0.44 -1.99 2.14; Si -2.10 1.75 1.12; Si 0.94 0.17 -2.86; Si 2.70 1.39 -0.66; O 1.61 -0.99 2.66; O -0.99 -2.90 -1.28; Si -1.50 -1.80 -2.37; Si 2.43 0.36 2.34; Si 0.46 -3.35 -0.69; Si -3.36 0.26 -1.11; O -2.86 -1.11 -1.80"}, "cell 3": {"from_its_crystal_eV": -1.33, "charge_correction_in_that_eV": 0.51, "film's_bonds_changed": "none", "neighbours_Å": "O 2.37, O 2.41, O 2.49, O 2.52", "guest's_Bader_charge_e": 0.91, "cell's_moment_μB": 0, "atoms_within_3.6_Å_of_the_guest_xyz": "O 0.79 -0.48 -2.19; O -2.32 0.17 -0.61; O 0.55 2.41 0.30; O -0.46 -1.70 1.80; O -1.10 1.21 -2.69; Si 0.48 0.95 -2.97; O 1.32 2.08 -2.17; H 1.24 -3.02 -0.59; Si -3.27 -0.35 0.64; H 2.69 -2.07 -0.21; Si -2.56 0.99 -2.02; H 1.81 1.05 2.73; O -2.80 0.47 1.95; Si 0.38 2.87 1.88; Si -1.61 -2.78 1.31; O -1.11 2.42 2.33; Si 1.93 -1.63 -2.50; Si 1.12 3.22 -1.03; C 2.18 -2.64 -0.99; O -2.91 -1.93 0.86; Si -0.12 -1.27 3.36"}, "cell 4": {"from_its_crystal_eV": -1.41, "charge_correction_in_that_eV": 0.52, "film's_bonds_changed": "none", "neighbours_Å": "O 2.35, O 2.40, O 2.55, O 2.67", "guest's_Bader_charge_e": 0.92, "cell's_moment_μB": 0, "atoms_within_3.6_Å_of_the_guest_xyz": "O 0.26 -1.01 -2.11; O -1.43 1.84 0.57; O 1.51 0.80 1.90; O 0.57 2.48 -0.84; Si -0.37 3.06 0.34; H 2.48 -1.87 0.69; O -1.41 -2.69 -1.06; H -2.96 -0.77 1.04; Si 1.51 -0.45 -3.05; O 1.50 1.16 -2.87; Si -0.69 -2.33 -2.47; Si 3.07 0.32 1.58; H -3.52 -0.15 -0.52; O 3.45 0.95 0.13; Si -3.00 1.68 1.06"}}}}, "doubts": ["Some of these results are doubtful; see the notes after them."], "notes_on_the_results": {"doubts": ["At charge 0 in cell 1, in PBEsol, an electron lies in the film, away from the guest.", "At charge 0 in cell 4, in r²SCAN, r²SCAN+rVV10, PBEsol and HSE06, an electron lies in the film, away from the guest.", "At charge 0 in cell 4, in DD-PBE0, much of the spin lies in the film, away from the guest.", "At charge 0 in cell 4, the program questions the state or energy in HSE06 (gap_may_close)."]}, "run_times": ["the guest's starting places, by geometry alone, 4 runs: 13 to 15 s each on 4 vCPUs (AMD EPYC).", "relaxations with a learned potential, and not DFT, 16 runs (145 atoms): 6 to 45 s each on one shared H100.", "relaxations at each charge, in r²SCAN at the searches' cutoff, in our DFT code, 4 runs (145 atoms): 472 to 772 s each on 8 vCPUs (AMD EPYC).", "single points in r²SCAN, then r²SCAN+rVV10, then PBEsol, with the search for lower states, in our DFT code, 12 runs (144 to 145 atoms): 49 to 300 s each on 8 vCPUs (AMD EPYC, Intel Xeon).", "single points in HSE06, then DD-PBE0, with the search for lower states, in our DFT code, 12 runs (144 to 145 atoms): 14 to 33 s each on one H200.", "relaxations of the film with the guest taken out, in r²SCAN at the searches' cutoff, in our DFT code, 4 runs (144 atoms): 114 to 179 s each on 4 vCPUs (AMD EPYC).", "the free atom in r²SCAN, in our DFT code (1 atoms): 24 s on 8 vCPUs (AMD EPYC).", "the free atom in r²SCAN+rVV10, in our DFT code (1 atoms): 30 s on 8 vCPUs (AMD EPYC).", "the free atom in PBEsol, in our DFT code (1 atoms): 10 s on 8 vCPUs (AMD EPYC).", "the free atom in HSE06, in our DFT code (1 atoms): 23 s on 8 vCPUs (AMD EPYC).", "the free atom in DD-PBE0, in our DFT code (1 atoms): 29 s on 8 vCPUs (AMD EPYC).", "the guest's own crystal, relaxed in r²SCAN, in our DFT code (1 atoms): 10 s on 8 vCPUs (AMD EPYC).", "the guest's own crystal, relaxed in r²SCAN+rVV10, in our DFT code (1 atoms): 10 s on 8 vCPUs (AMD EPYC).", "the guest's own crystal, relaxed in PBEsol, in our DFT code (1 atoms): 8 s on 8 vCPUs (AMD EPYC)."]}